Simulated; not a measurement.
{"formula": "C16H22N2O20P4Zn3", "space_group": "P-1", "property": "orbital make-up of the electronic states", "method": {"name": "r²SCAN+rVV10, with Löwdin's projections of the states", "program": "our DFT code", "known_error": "In our tests on 61 crystals, our DFT code and VASP agreed within 0.05 eV on a centre and 1 point on a share nine times in ten, but another choice of orbitals often changes a share by 10 to 60% of itself, and typically moves a centre by 0.1 eV, or by 0.3 for an early metal's d and 0.7 for a metal's p."}, "notes": ["Our DFT code projects the states on free atoms' orbitals, made orthogonal by Löwdin's method, and our own script averages over energy, so counts and shares are approximate.", "A shell's centre is the mean energy of the middle 80% of its filled states, over all its element's atoms, and its marks are the means around their 10% and 90% points. Its count includes its share of the bonds, so a formally empty shell has one too.", "In our tests against measurement (in arXiv:1505.05245 and arXiv:2007.11150), r²SCAN put the d states of Zn and Cd 1.6 to 3.2 eV too high.", "Energies are from the valence-band top, and states are counted down to −12 eV, or −17 for Zn 3d. A shell may have gaps between its marks, so its centre is a mean and needn't be a level. Weight in a distant band can pull a mark far out, and the centre too.", "The shares of the highest filled and the lowest empty state are means over any states that are degenerate with them. Those within 0.3 eV can differ, since a flatter band nearby can outweigh that state.", "The rest of the states lies in shells that aren't named, such as most elements' outer s, or in no orbital, as between the atoms. Most metals' empty p shells aren't projected on, so their neighbours' counts and shares take in part of that weight.", "The remaining notes are on the crystal's structure and ground state.", "The gap in r²SCAN+rVV10 is typically 20 to 30% too narrow, by our tests."], "caution": "Some of these results are doubtful; see the notes after them.", "structure": {"cell": {"a": 8.847, "b": 8.827, "c": 9.863, "alpha": 101.36, "beta": 109.01, "gamma": 109.37}, "sites": [["N", "2i", 0.4509, 0.6765, 0.0027], ["H", "2i", 0.0153, 0.6609, 0.072], ["H", "2i", 0.0467, 0.5349, 0.6328], ["H", "2i", 0.0873, 0.8101, 0.8552], ["H", "2i", 0.0993, 0.8531, 0.515], ["H", "2i", 0.1143, 0.2956, 0.223], ["H", "2i", 0.1277, 0.5958, 0.2171], ["H", "2i", 0.2999, 0.5056, 0.0743], ["H", "2i", 0.3378, 0.7582, 0.6779], ["H", "2i", 0.4003, 0.156, 0.0733], ["H", "2i", 0.4402, 0.2829, 0.8947], ["H", "2i", 0.4859, 0.881, 0.3869], ["Zn", "1a", 0, 0, 0], ["Zn", "2i", 0.2589, 0.2418, 0.5279], ["C", "2i", 0.0233, 0.6386, 0.1786], ["C", "2i", 0.0834, 0.8096, 0.3029], ["C", "2i", 0.1482, 0.4975, 0.8465], ["C", "2i", 0.1634, 0.5739, 0.737], ["C", "2i", 0.2974, 0.5539, 0.9811], ["C", "2i", 0.3243, 0.699, 0.7623], ["C", "2i", 0.4264, 0.4865, 0.4235], ["C", "2i", 0.4692, 0.7494, 0.8985], ["P", "2i", 0.086, 0.1053, 0.7357], ["P", "2i", 0.2823, 0.9676, 0.3015], ["O", "2i", 0.0028, 0.0777, 0.3779], ["O", "2i", 0.0131, 0.2348, 0.1217], ["O", "2i", 0.129, 0.7835, 0.4462], ["O", "2i", 0.1501, 0.1172, 0.9012], ["O", "2i", 0.2305, 0.0255, 0.1676], ["O", "2i", 0.2432, 0.2212, 0.7135], ["O", "2i", 0.2696, 0.3954, 0.4017], ["O", "2i", 0.379, 0.1098, 0.4576], ["O", "2i", 0.4041, 0.8765, 0.2862], ["O", "2i", 0.4706, 0.5541, 0.3354]], "relaxed_in": "r²SCAN+rVV10", "starting_structure": "a measured one from the Crystallography Open Database"}, "values": {"filled_shells": {"N 2p": {"electrons_per_atom": 3.4, "centre_eV": -6.85, "lower_mark_eV": -11.2, "upper_mark_eV": -2.6}, "H 1s": {"electrons_per_atom": 0.5, "centre_eV": -6.27, "lower_mark_eV": -10.1, "upper_mark_eV": -3.2}, "Zn 3d": {"electrons_per_atom": 10.0, "centre_eV": -4.0, "lower_mark_eV": -5.6, "upper_mark_eV": -1.9}, "C 2p": {"electrons_per_atom": 2.7, "centre_eV": -5.15, "lower_mark_eV": -10.0, "upper_mark_eV": -1.4}, "P 3p": {"electrons_per_atom": 1.3, "centre_eV": -5.52, "lower_mark_eV": -9.2, "upper_mark_eV": -2.2}, "O 2p": {"electrons_per_atom": 5.0, "centre_eV": -3.41, "lower_mark_eV": -7.5, "upper_mark_eV": -0.8}}, "shares_within_0.3_eV_of_the_valence_band_top_percent": {"O 2p": 71, "C 2p": 14, "Zn 3d": 6, "P 3p": 2, "H 1s": 1, "the rest": 6}, "shares_within_0.3_eV_of_the_conduction_band_bottom_percent": {"C 2p": 72, "N 2p": 21, "O 2p": 1, "H 1s": 1, "the rest": 4}, "shares_of_the_highest_filled_state_percent": {"O 2p": 67, "C 2p": 21, "P 3p": 3, "H 1s": 1, "Zn 3d": 1, "the rest": 7}, "shares_of_the_lowest_empty_state_percent": {"C 2p": 71, "N 2p": 21, "O 2p": 3, "H 1s": 1, "the rest": 4}}, "ground_state": {"method": "r²SCAN+rVV10", "program": "our DFT code", "energy_above_hull_meV_per_atom": 178, "magnetic_order": "none"}, "notes_on_the_results": {"notes": ["What a shell has below the lowest energy that is counted, as in the 2s bands of N, O and F, is left out, so its count can be short. That limit may run through a band here, so the marks and centres of N 2p and H 1s may depend on it."]}, "run_times": {"this_property": ["Our DFT code, r²SCAN+rVV10 single point with density of states (67 atoms, 48 k-points, 392-point k-mesh for the density of states): 4.9 min on 16 vCPUs (AMD EPYC)."]}}